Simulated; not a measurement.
{"formula": "Ni21In2P6", "space_group": "Fm-3m", "property": "relaxed structure and formation energy", "method": {"name": "r²SCAN", "program": "dft", "known_error": "On compounds other than oxides and halides in our tests, it missed measured formation enthalpies by 0.06 eV per atom and volumes by 1.6% on average. Its competing phases and elements may have used any of our builds. Put on one zero, their energies agreed within 0.13 meV per atom in nine of ten, but about one magnetic run in fifty ended in another state."}, "notes": ["A learned potential took the relaxation's first steps, and DFT finished it. No distortion of lower symmetry was looked for, except any that an order of spins or orbitals brings, so the crystal may be unstable against one.", "The hull is built from a list of measured and predicted phases of these elements, in the same method. Most of those were relaxed by a learned potential and then loosely by DFT, which in a few left the potential's cell as it was.", "In our tests the cohesive energies of 22 transition metals missed by 0.4 eV per atom on average, and a compound carries its elements' errors in proportion.", "The states at the Fermi level are averaged over about 0.1 eV.", "A label such as Ni1 counts that element's sites, in the structure's order.", "Our list of phases has no other structure of this formula, so none was compared."], "structure": {"cell": {"a": 10.999}, "sites": [["Ni", "4a", 0, 0, 0], ["Ni", "32f", 0.3849, 0.3849, 0.3849], ["Ni", "48h", 0, 0.1741, 0.1741], ["In", "8c", 0.25, 0.25, 0.25], ["P", "24e", 0.262, 0, 0]], "relaxed_in": "r²SCAN", "before_relaxation": {"source": "a calculated one from the Materials Project", "space_group": "Fm-3m", "cell": {"a": 10.997}, "sites": [["Ni", "4a", 0, 0, 0], ["Ni", "32f", 0.3849, 0.3849, 0.3849], ["Ni", "48h", 0, 0.1741, 0.1741], ["In", "8c", 0.25, 0.25, 0.25], ["P", "24e", 0.2619, 0, 0]]}}, "values": {"formation_energy_eV_per_atom": -0.411, "energy_above_hull_meV_per_atom": 0, "cohesive_energy_eV_per_atom": 4.65, "band_gap_eV": 0.0, "states_at_fermi_level_per_eV_per_atom": 0.39, "unenhanced_sommerfeld_coefficient_mJ_per_K2_per_mol_of_atoms": 0.92, "density_g_per_cm3": 8.23, "volume_Å3_per_atom": 11.47, "magnetic_order": "none", "dimensions_of_bonding": 3, "is_polar": false, "nearest_neighbours_Å": {"Ni–P": 2.14, "Ni–Ni": 2.36, "Ni–In": 2.57}, "neighbours": {"Ni1": "12 Ni at 2.71 Å and 6 P at 2.88 Å [NiP₆ octahedron]", "Ni2": "3 P at 2.24 Å, 9 Ni (3 at 2.53 and 6 at 2.72 Å) and 1 In at 2.57 Å", "Ni3": "2 P at 2.14 Å (144° apart), 10 Ni (1 at 2.36, 5 at 2.71 and 4 at 2.72 Å) and 2 In at 2.99 Å", "In": "16 Ni (4 at 2.57 and 12 at 2.99 Å)", "P": "9 Ni (4 at 2.14, 4 at 2.24 and 1 at 2.88 Å)"}, "lowest_mixture_of_other_formulas": [{"formula": "Ni3P", "space_group": "I-4", "share_of_atoms": 0.69, "formation_energy_eV_per_atom": -0.438, "structure_is_from": "the Materials Project"}, {"formula": "Ni5InP", "space_group": "P4/mmm", "share_of_atoms": 0.241, "formation_energy_eV_per_atom": -0.329, "structure_is_by_analogy": true}, {"formula": "NiIn", "space_group": "P6/mmm", "share_of_atoms": 0.069, "formation_energy_eV_per_atom": -0.222, "structure_is_from": "the Materials Project"}], "energy_above_that_mixture_meV_per_atom": -15}, "notes_on_the_results": {"notes": ["Through its 6 P, Ni1 shares edges with 12 Ni, and corners with 24 Ni (Ni–P–Ni 127°). Through its 3 P, Ni2 shares edges with 3 Ni, and corners with 18 Ni (Ni–P–Ni 77 to 141°). Through its 2 P, Ni3 shares an edge with 1 Ni, and corners with 14 Ni (Ni–P–Ni 77 to 141°). That count leaves out In.", "The formation energy is relative to ferromagnetic fcc Ni, tetragonal In and black P (measured enthalpies usually start from red P or else from white P, which lies higher).", "The relaxed crystal is itself among the listed phases, one from the Materials Project, and the Materials Project or the COD lists a sample in its space group.", "No lower state came from starting with parallel spins."]}, "run_times": {"relaxation_and_ground_state": ["r²SCAN single point, 5 runs (29 atoms): from 19 s (5×5×5 k-mesh, light settings) to 40 s (7×7×7 k-mesh) on 4 vCPUs (Intel Xeon), summing to 2.7 min.", "r²SCAN relaxation (29 atoms, 5×5×5 k-mesh, 5 steps): 70 s on 4 vCPUs (Intel Xeon Platinum 8259CL).", "r²SCAN single point with band energies (29 atoms, 5×5×5 k-mesh, bands at 47 k-points): 45 s on 4 vCPUs (Intel Xeon 6975P-C).", "Together these used 18 vCPU-minutes."]}}